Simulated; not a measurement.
{"formula": "Cu4SnS4", "space_group": "Pnma", "property": "Mössbauer parameters", "of": {"nucleus": "119Sn"}, "method": {"name": "r²SCAN", "program": "dft", "known_error": "In our tests its isomer shifts missed 27 measured ones by 0.12 mm/s on average, and its splittings were typically a quarter off, and too large for tin(II)."}, "notes": ["The parameters are for atoms at rest. Velocities are for the γ ray of 23.87 keV. The splitting has the sign of eQVzz, for the excited level's tabulated quadrupole moment Q of −132 mb (Stone, IAEA, INDC(NDS)-0833, 2021).", "The isomer shift is against CaSnO₃ or SnO₂, from the density at the nucleus by a straight line that is fitted to the measured shifts of 27 sites. How well it ranks similar crystals hasn't been tested.", "Spin–orbit coupling is left out, which can move the gradients at and beside Sn. In our tests it moved some heavy elements' by next to nothing, and Bi's in Bi₂Se₃ by over half.", "The remaining notes are on the crystal's structure and ground state.", "r²SCAN puts Cu's and Ag's filled d levels too high, so such a compound's gap is typically 0.6 to 1.1 eV too narrow, and can close."], "structure": {"cell": {"a": 13.453, "b": 7.608, "c": 6.429}, "sites": [["Cu", "4c", 0.0742, 0.25, 0.0997], ["Cu", "4c", 0.1663, 0.25, 0.435], ["Cu", "8d", 0.1664, 0.5132, 0.8849], ["Sn", "4c", 0.418, 0.25, 0.8865], ["S", "4c", 0.0904, 0.25, 0.7483], ["S", "4c", 0.419, 0.25, 0.2694], ["S", "8d", 0.1755, 0.0018, 0.2428]], "relaxed_in": "r²SCAN", "starting_structure": "a calculated one from the Materials Project"}, "values": {"sites": {"Sn": {"isomer_shift_mm_per_s": 1.85, "quadrupole_splitting_mm_per_s": 0.14, "Vzz_1e21_V_per_m2": -1.71, "asymmetry": 0.23, "Vzz_axis": "at 13° to its shortest bond (to S)"}}}, "ground_state": {"method": "r²SCAN", "program": "dft", "energy_above_hull_meV_per_atom": 55, "magnetic_order": "none"}, "notes_on_the_results": {"notes": ["By Löwdin's projections, Sn's valence shell holds 1.31 s and 1.93 p electrons, of which the p orbital along the axis of Vzz holds 0.65 electrons, and the two across it 0.64 each on average. These counts move charge from anions to cations, so they compare only between sites with like neighbours, and to about 0.03 electron. In our tests an imbalance of under 0.2 electron followed the gradient poorly. In a few test crystals an s electron was worth about +3.6 mm/s of shift, and a p electron −0.4."]}, "run_times": {"this_property": ["r²SCAN single point with electric field gradients, 2 runs (36 atoms): 30 s (80 k-points) and 41 s (168 k-points) on 16 vCPUs (AMD EPYC).", "r²SCAN single point (36 atoms, 144 k-points): 61 s on 16 vCPUs (AMD EPYC).", "Together these used 35 vCPU-minutes."]}}